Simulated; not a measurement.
{"fragment": "Al(CH3)2F", "formula": "AlC2H6F", "face": "RuAl(100)", "about": "Part of a network of reactions for the thermal atomic layer deposition of RuAl on itself. The slab was cut from the crystal at rev-vdW-DF2's lattice (a = 2.993 Å), and is 8.8 Å thick, with its lowest 57% of atoms held and Al outermost. In rev-vdW-DF2 it had the lowest surface energy of 8 endings of 5 low-index faces that aren't polar, each in its smallest cell, at chemical potentials midway between those of the film's equilibria with its two neighbouring solids. In rev-vdW-DF2's tests of this slab with Cl, CO and an adatom, a finer k-mesh than the energies' moved an energy of adsorption by up to 0.02 eV (0.9%), a wider cell (where the site was the same) by 0.02 eV (0.9%), and more held layers by 0.02 eV (1.2%), where the percentages are of those energies' mean size.", "method": "Plane-wave PAW DFT. rev-vdW-DF2 made the structures and vibrations, from starts that learned potentials proposed, and r²SCAN+rVV10, optB88-vdW and RPBE are single points on those structures. optB88-vdW is close kin to rev-vdW-DF2, so their agreement shows little, and RPBE has no dispersion, so it binds large fragments too weakly. A star marks what is adsorbed. Each fragment is alone in its cell on a clean face, where a film that grows is crowded and rough. Energies are electronic, with no zero-point energy unless they say so. The slab is Al48Ru36, with its lowest 48 atoms held, in a cell of 1.07 nm² by 25 Å, with a dipole correction. Its k-mesh is 2×2 shifted for structures and 3×3 for energies, which are extrapolated from a Gaussian smearing of 0.2 eV. Each energy had a search for lower electronic states. rev-vdW-DF2's also tested for a magnet, and the other methods have spin only where it found one. Free molecules and solids were relaxed in rev-vdW-DF2 too, in cells and meshes of their own, and each method has one cutoff for them and the slab. Atoms count as bonded within 1.22 times the sum of their covalent radii plus 0.1 Å, and hollows of different stacking aren't told apart. Wavenumbers are with the slab held still, so by the reduced mass the stretch of a bond to one of its atoms is too low, by up to about half where that atom is much the lighter.", "search": "The learned potential PET-MAD relaxed 112 starts, which were made by docking it at random sites. It then tried 64 changes to the lowest. Another learned potential relaxed 144 more starts. DFT relaxed 4 of the proposed structures.", "known_errors": ["Against 9 binding energies of H, O and small molecules on Ru, Rh and Ir, derived from measurements, the mean absolute error was 0.33 eV (29% of the mean size) in rev-vdW-DF2, 0.49 (43%) in r²SCAN+rVV10, 0.33 (29%) in optB88-vdW and 0.29 (25%) in RPBE. In rev-vdW-DF2, all of them were too strong. RPBE's error is mostly that of NH₃ and two alkanes, which it binds too weakly or not at all. In rev-vdW-DF2, 7 differences between them of over 0.2 eV (0.61 on average) were 25% off, and 100% had the right sign. So rev-vdW-DF2 missed our pass mark (0.2 eV and 25%, with differences under 50% off and 85% right in sign). Trends between faces are barely tested. No measured case had a halogen, a precursor or a large ligand, or was on Mo or a compound.", "In all 26 whole reactions that were checked against tabulated enthalpies (of metal halides, carbonyls and RuO₄), all four methods put the way from the gaseous precursor to the film too far uphill, by a mean 1.6 to 1.9 eV a molecule (47% to 57% of the mean size). Their spread doesn't show this error, and how it's shared among the steps is unknown.", "A random 75 early fragments were searched again, about three times as hard and from another seed. In rev-vdW-DF2 that found a state over 0.1 eV lower (3% of a mean formation energy) in 6 of them, by at most 0.8 eV. The larger ones among them had had about 50 to 65 starts on PET-MAD, where later ones have 112."], "first_starts_that_became_something_else_on_PET-MAD": {"Al(CH3)F* + CH3*": 1}, "adsorption_energy_eV": {"reaction": "Al(CH3)2F(g) → Al(CH3)2F*", "rev-vdW-DF2": -1.9, "r²SCAN+rVV10": -2.18, "optB88-vdW": -1.93, "RPBE": -1.1, "range": "1.08 eV, 61% of their mean size (0.28 eV without RPBE)", "signs": "agree"}, "formation_energy_eV": {"reaction": "Al(solid) + 2 CH4(g) + HF(g) → Al(CH3)2F* + 1.5 H2(g)", "rev-vdW-DF2": -2.0, "r²SCAN+rVV10": -2.17, "optB88-vdW": -2.27, "RPBE": -1.06, "range": "1.21 eV, 65% of their mean size (0.27 eV without RPBE)", "signs": "agree"}, "desorption": {"about": "Whole, by detailed balance with an ideal gas, assuming that every collision sticks with no barrier, on 15 sites a nm². It may react sooner. The adsorbate's atoms vibrate harmonically on a rigid slab, with imaginary modes and those under 50 cm⁻¹ raised to that, which understates the entropy of what is loosely bound.", "°C": [200, 300, 400], "rev-vdW-DF2_zero_point_change_on_adsorbing_eV": 0.03, "free_energy_of_adsorption_at_10_Pa_eV": {"rev-vdW-DF2": [-0.46, -0.17, 0.12], "r²SCAN+rVV10": [-0.74, -0.44, -0.15], "optB88-vdW": [-0.48, -0.19, 0.1], "RPBE": [0.34, 0.64, 0.93]}, "log10_rate_constant_per_s": {"rev-vdW-DF2": [-0.9, 2.5, 4.8], "r²SCAN+rVV10": [-3.9, 0.0, 2.7], "optB88-vdW": [-1.2, 2.2, 4.6], "RPBE": [7.6, 9.5, 10.8], "range": [11.5, 9.5, 8.1], "range_without_RPBE": [3.0, 2.5, 2.1]}}, "in_rev-vdW-DF2": {"bonded": "Al to 4 Al and 1 Ru; C to 1 Al; F to 1 Al", "bonds_to_the_slab_Å": {"Al1–Al(s)": [2.6, 2.7, 2.93, 2.98], "Al1–Ru(s)": [2.62], "C6–Al(s)": [2.29], "F10–Al(s)": [1.87]}, "own_bonds_Å": {"Al1–C2": 1.98, "Al1–C6": 2.11, "Al1–F10": 1.86}, "bader_charge_e": -0.38, "bader_charges_e": {"Al1": 2.17, "C2": -0.7, "C6": -0.87, "F10": -0.96}, "work_function_eV": {"clean": 3.36, "with_it": 3.54}, "d_band_centre_of_the_bonded_atoms_when_clean_eV": -1.24, "largest_move_of_a_slab_atom_Å": 0.39, "wavenumbers_cm-1": "76 94 122 127 160 194 195 206 227 277 359 446 459 535 610 628 651 663 1184 1206 1382 1389 1394 1397 2904 2911 2949 2976 2986 2992", "structure_Å": "Al1 0.00 0.00 1.73; C2 -1.05 0.89 3.16; H3 -1.10 1.98 3.03; H4 -0.59 0.69 4.14; H5 -2.09 0.53 3.20; C6 0.22 -1.97 2.46; H7 0.97 -1.63 3.21; H8 0.56 -2.98 2.20; H9 -0.75 -2.11 2.97; F10 1.76 0.55 1.97; Ru(s) -0.13 0.15 -0.87; Al(s) -0.58 2.35 0.01; Al(s) 2.09 0.62 0.14; Al(s) -2.35 -0.27 0.00; Al(s) 0.30 -2.06 0.18"}, "run_times": ["a search for a fragment's poses with the learned potential PET-MAD (94 atoms): 449 s on 16 vCPUs (AMD EPYC).", "relaxations with a learned potential, and not DFT (94 atoms): 27 s on one shared H100.", "rev-vdW-DF2 relaxation of a slab, 5 runs (84 to 94 atoms): 28 to 1,063 s each on 16 vCPUs (AMD EPYC, Intel Xeon).", "rev-vdW-DF2 single point on a slab, with a search for lower electronic states, 3 runs (84 to 94 atoms): 19 to 455 s each on 16 vCPUs (AMD EPYC, Intel Xeon).", "r²SCAN+rVV10 single point on a slab, with a search for lower electronic states, 2 runs (84 to 94 atoms): 89 to 227 s each on 16 vCPUs (AMD EPYC, Intel Xeon).", "optB88-vdW single point on a slab, with a search for lower electronic states, 2 runs (84 to 94 atoms): 42 to 230 s each on 16 vCPUs (AMD EPYC, Intel Xeon).", "RPBE single point on a slab, with a search for lower electronic states, 2 runs (84 to 94 atoms): 21 to 82 s each on 16 vCPUs (AMD EPYC, Intel Xeon).", "rev-vdW-DF2 force constants of an adsorbate by finite differences in the DFT code, 2 runs (94 atoms): 534 to 1,054 s each on 16 vCPUs (Intel Xeon)."]}